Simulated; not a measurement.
{"formula": "ZrCoSi3", "space_group": "Cmmm", "property": "relaxed structure and formation energy", "method": {"name": "r²SCAN", "program": "dft", "known_error": "On alloys and other crystals with few anions or none in our tests, it missed measured formation enthalpies by 0.05 eV per atom and volumes by 1.5% on average. Its competing phases and elements may have used any of our builds. Put on one zero, their energies agreed within 0.13 meV per atom in nine of ten, but about one magnetic run in fifty ended in another state."}, "notes": ["A learned potential took the relaxation's first steps, and DFT finished it. No distortion of lower symmetry was looked for, except any that an order of spins or orbitals brings, so the crystal may be unstable against one.", "The hull is built from a list of measured and predicted phases of these elements, in the same method. Most of those were relaxed by a learned potential and then loosely by DFT, which in a few left the potential's cell as it was.", "In our tests the cohesive energies of 22 transition metals missed by 0.4 eV per atom on average, and a compound carries its elements' errors in proportion.", "The states at the Fermi level are averaged over about 0.1 eV.", "A label such as Si1 counts that element's sites, in the structure's order.", "The formation energy is relative to ω-Zr (lower in r²SCAN than its usual form), ferromagnetic fcc Co (lower in r²SCAN than its usual form) and diamond Si.", "Our list of phases has no other structure of this formula, so none was compared.", "r²SCAN puts the magnetic metals Cr, Fe and Co too low in energy beside many of their compounds, so one that has been made can seem unstable, most of all where that element is among its competing phases. In our tests, the formation energies of CoSb, Co₂P, Zr₂Co, HfCo₂, FeGe, FeSi and Cr₃Si lay about 0.1 to 0.2 eV per atom above measured ones, but those of Pt's alloys with Cr or Fe (CrPt₃, FePt, FePt₃ and Fe₃Pt) lay about as far below."], "values": {"formation_energy_eV_per_atom": -0.616, "energy_above_hull_meV_per_atom": 17, "cohesive_energy_eV_per_atom": 5.5, "band_gap_eV": 0.0, "states_at_fermi_level_per_eV_per_atom": 0.3, "unenhanced_sommerfeld_coefficient_mJ_per_K2_per_mol_of_atoms": 0.71, "density_g_per_cm3": 5.24, "volume_Å3_per_atom": 14.85, "magnetic_order": "none", "dimensions_of_bonding": 3, "is_polar": false, "nearest_neighbours_Å": {"Co–Si": 2.15, "Zr–Si": 2.85}, "neighbours": {"Zr": "10 Si at 2.85 to 3.01 Å, 4 Co at 2.95 Å and 6 Zr (2 at 3.74, 2 at 3.79 and 2 at 3.84 Å)", "Co": "5 Si (1 at 2.15, 2 at 2.20 and 2 at 2.22 Å) and 4 Zr at 2.95 Å", "Si1": "2 Co at 2.20 Å, 1 Si at 2.37 Å and 2 Zr at 3.01 Å [4 more Si at 2.70 Å]", "Si2": "2 Co at 2.22 Å, 1 Si at 2.38 Å and 2 Zr at 2.99 Å [4 more Si at 2.70 Å]", "Si3": "1 Co at 2.15 Å, 2 Si at 2.34 Å and 6 Zr (4 at 2.85 and 2 at 2.96 Å)"}, "shortest_distances_of_other_pairs_Å": {"Co–Co": 3.79}, "lowest_mixture_of_other_formulas": [{"formula": "CoSi2", "space_group": "Fm-3m", "share_of_atoms": 0.6, "formation_energy_eV_per_atom": -0.401, "structure_is_from": "the Materials Project"}, {"formula": "ZrSi", "space_group": "Cmcm", "share_of_atoms": 0.4, "formation_energy_eV_per_atom": -0.98, "structure_is_from": "the Materials Project"}], "energy_above_that_mixture_meV_per_atom": 17}, "structure": {"cell": {"a": 3.836, "b": 20.444, "c": 3.787}, "sites": [["Zr", "4i", 0, 0.1716, 0], ["Co", "4j", 0, 0.3876, 0.5], ["Si", "4i", 0, 0.4421, 0], ["Si", "4j", 0, 0.0581, 0.5], ["Si", "4j", 0, 0.2826, 0.5]], "relaxed_in": "r²SCAN", "before_relaxation": {"source": "a calculated one, made by putting other elements into a structure from the Materials Project or the Crystallography Open Database and relaxing it with the learned potential PET-OMat", "space_group": "Cmmm", "cell": {"a": 3.857, "b": 20.46, "c": 3.815}, "sites": [["Zr", "4i", 0, 0.1728, 0], ["Co", "4j", 0, 0.3873, 0.5], ["Si", "4i", 0, 0.4418, 0], ["Si", "4j", 0, 0.0584, 0.5], ["Si", "4j", 0, 0.2821, 0.5]]}}, "notes_on_the_results": {"notes": ["The relaxed crystal is itself among the listed phases, one from OQMD.", "No lower state came from starting with parallel or opposed spins."]}, "run_times": {"relaxation_and_ground_state": ["The learned potential PET-OMat, first guess at the structure, which DFT may not use (10 atoms): 11 s on 4 vCPUs (AMD EPYC).", "r²SCAN single point, 9 runs (10 atoms): from 10 s (243 k-points, light settings) to 22 s (243 k-points, spin-polarised, light settings) on 4 vCPUs (AMD EPYC), summing to 2.2 min.", "r²SCAN single point, 4 runs (20 atoms, spin-polarised, light settings): from 12 s (135 k-points) to 17 s (120 k-points) on 16 vCPUs (AMD EPYC), summing to 56 s.", "r²SCAN relaxation, 2 runs (10 atoms): 10 s (240 k-points, 6 steps) and 12 s (640 k-points, 4 steps) on 16 vCPUs (AMD EPYC).", "r²SCAN single point with band energies (10 atoms, 280 k-points, bands at 280 k-points): 11 s on 16 vCPUs (AMD EPYC).", "Together these used 33 vCPU-minutes."]}}